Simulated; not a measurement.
{"series": "Quadrupole couplings: perfect cells of amorphous In–Ga–Zn oxides with In:Ga = 5:1", "what_changes": "Zn's share of the cations, and the rate of cooling where the members' names differ in it", "about": "These values are gathered from the members' own records, and the series may have further members that aren't given here. A pair of members is compared in the methods that have both. The methods disagree on it if two put it in opposite orders, each by more than any stated margin, and it's otherwise too close to tell if one is within that margin. Signs are counted likewise. A percentage is null where the mean size is within the margin. Agreement between methods doesn't show that they're right.", "quantities": [{"quantity": "the mean over a film of the mean size of ¹¹⁵In's C_Q over a cell's atoms, in MHz", "methods_and_checks": ["Plane-wave PAW DFT in VASP 6.6.1, with the potentials In_d, Ga_d_GW, Zn, O and H, at 450 eV, in a periodic amorphous cell of about 72 metal atoms, made self-consistent at the one k-point (¼, ¼, ¼). Each run begins with a rough one in PBEsol, which in a charged cell gives a BRMIX warning, as it starts from neutral atoms. Every run is a single point at a structure that r²SCAN relaxed in our DFT code, in a cell that a learned potential had quenched. r²SCAN and LAK are meta-GGAs, and HSE06 is a screened hybrid. A quadrupole coupling, as NMR sees it, is C_Q = eQV_zz/h, where V_zz is the largest principal value in size of the electric field gradient at the nucleus, with the atoms at rest and no spin. η is that tensor's asymmetry, from 0 to 1, and near 1 the sign of C_Q means little. Q is 2.85783 for ²H, −25.58 for ¹⁷O, 772 for ¹¹⁵In, 107 for ⁷¹Ga and 122 for ⁶⁷Zn, in mb (Pyykkö, Mol. Phys. 116, 1328, 2018), the last good to 8%. The cores are frozen, so their polarisation is left out. Semicore r²SCAN frees the s and p shells under the metals' d shells, with their _sv_GW potentials at 520 eV. In, Ga and Zn count as bonded to O within 2.65, 2.35 and 2.5 Å, and to H within 2.45, 2.2 and 2.25, and H to O within 1.3. Against PySCF's r²SCAN with all electrons in 11 small molecules, the gradients at In, Ga and Zn were on average 10 to 12% too small with the usual potentials, and 2 to 4% with semicore ones, which free the next s and p shells. With either they were about 4% too small at O, and 3% too large at H. In four cells of amorphous InGaZnO₄, semicore potentials raised In's by 10%, Ga's by 9% and Zn's by 4%. No value here is corrected for that. In five defects' cells with the usual potentials, a cutoff of 600 eV or four k-points moved an element's in r²SCAN by under 1% on average. No larger cell was tried, and no second code has repeated a film. Against seven measured couplings of Zn, Ga and O in crystalline oxides and hydroxides, r²SCAN's median miss was 20%, which misses our bar of 15%, LAK's 20% and HSE06's 18%. r²SCAN's were 20 to 26% too small at three Ga, 43% at the one Zn, and up to 17% too large at three O. With semicore potentials, which we tried afterwards, its median miss was 18%. We found none at In or H, or in a film. The methods share their atoms, so they can agree on a difference that is only the sample's scatter."], "members": [{"member": "In:Ga:Zn = 5:1:3, cooled at 10 K/ps", "note": "Over 6 values, with a standard error of about 4.", "r²SCAN": 197.0, "LAK": 195.0, "HSE06": 208.0, "semicore r²SCAN": 213.0}, {"member": "In:Ga:Zn = 5:1:6, cooled at 10 K/ps", "note": "Over 7 values, with a standard error of about 5.", "r²SCAN": 196.0, "LAK": 194.0, "HSE06": 207.0, "semicore r²SCAN": 214.0}], "agreement": {"margin": 7.0, "all methods": {"on_each_member's_sign": {"agree": 2, "disagree": 0}, "on_each_pair's_order": {"agree": 0, "disagree": 0, "too_close_to_tell": 1}}, "LAK against r²SCAN": {"on_each_member's_sign": {"agree": 2, "disagree": 0}, "on_each_pair's_order": {"agree": 0, "disagree": 0, "too_close_to_tell": 1}, "mean_difference": -2.0, "mean_absolute_difference_as_percent_of_the_mean_size": 1.0, "mean_absolute_difference_in_changes_between_members_as_percent_of_their_mean_size": null}, "HSE06 against r²SCAN": {"on_each_member's_sign": {"agree": 2, "disagree": 0}, "on_each_pair's_order": {"agree": 0, "disagree": 0, "too_close_to_tell": 1}, "mean_difference": 11.0, "mean_absolute_difference_as_percent_of_the_mean_size": 5.6, "mean_absolute_difference_in_changes_between_members_as_percent_of_their_mean_size": null}, "semicore r²SCAN against r²SCAN": {"on_each_member's_sign": {"agree": 2, "disagree": 0}, "on_each_pair's_order": {"agree": 0, "disagree": 0, "too_close_to_tell": 1}, "mean_difference": 17.0, "mean_absolute_difference_as_percent_of_the_mean_size": 8.7, "mean_absolute_difference_in_changes_between_members_as_percent_of_their_mean_size": null}}}, {"quantity": "the mean over a film of the mean size of ¹⁷O's C_Q over a cell's atoms, in MHz", "methods_and_checks": ["Plane-wave PAW DFT in VASP 6.6.1, with the potentials In_d, Ga_d_GW, Zn, O and H, at 450 eV, in a periodic amorphous cell of about 72 metal atoms, made self-consistent at the one k-point (¼, ¼, ¼). Each run begins with a rough one in PBEsol, which in a charged cell gives a BRMIX warning, as it starts from neutral atoms. Every run is a single point at a structure that r²SCAN relaxed in our DFT code, in a cell that a learned potential had quenched. r²SCAN and LAK are meta-GGAs, and HSE06 is a screened hybrid. A quadrupole coupling, as NMR sees it, is C_Q = eQV_zz/h, where V_zz is the largest principal value in size of the electric field gradient at the nucleus, with the atoms at rest and no spin. η is that tensor's asymmetry, from 0 to 1, and near 1 the sign of C_Q means little. Q is 2.85783 for ²H, −25.58 for ¹⁷O, 772 for ¹¹⁵In, 107 for ⁷¹Ga and 122 for ⁶⁷Zn, in mb (Pyykkö, Mol. Phys. 116, 1328, 2018), the last good to 8%. The cores are frozen, so their polarisation is left out. Semicore r²SCAN frees the s and p shells under the metals' d shells, with their _sv_GW potentials at 520 eV. In, Ga and Zn count as bonded to O within 2.65, 2.35 and 2.5 Å, and to H within 2.45, 2.2 and 2.25, and H to O within 1.3. Against PySCF's r²SCAN with all electrons in 11 small molecules, the gradients at In, Ga and Zn were on average 10 to 12% too small with the usual potentials, and 2 to 4% with semicore ones, which free the next s and p shells. With either they were about 4% too small at O, and 3% too large at H. In four cells of amorphous InGaZnO₄, semicore potentials raised In's by 10%, Ga's by 9% and Zn's by 4%. No value here is corrected for that. In five defects' cells with the usual potentials, a cutoff of 600 eV or four k-points moved an element's in r²SCAN by under 1% on average. No larger cell was tried, and no second code has repeated a film. Against seven measured couplings of Zn, Ga and O in crystalline oxides and hydroxides, r²SCAN's median miss was 20%, which misses our bar of 15%, LAK's 20% and HSE06's 18%. r²SCAN's were 20 to 26% too small at three Ga, 43% at the one Zn, and up to 17% too large at three O. With semicore potentials, which we tried afterwards, its median miss was 18%. We found none at In or H, or in a film. The methods share their atoms, so they can agree on a difference that is only the sample's scatter."], "members": [{"member": "In:Ga:Zn = 5:1:3, cooled at 10 K/ps", "note": "Over 6 values, with a standard error of about 0.05.", "r²SCAN": 3.0, "LAK": 2.8, "HSE06": 3.15, "semicore r²SCAN": 2.99}, {"member": "In:Ga:Zn = 5:1:6, cooled at 10 K/ps", "note": "Over 7 values, with a standard error of about 0.05.", "r²SCAN": 2.94, "LAK": 2.76, "HSE06": 3.09, "semicore r²SCAN": 2.94}], "agreement": {"margin": 0.08, "all methods": {"on_each_member's_sign": {"agree": 2, "disagree": 0}, "on_each_pair's_order": {"agree": 0, "disagree": 0, "too_close_to_tell": 1}}, "LAK against r²SCAN": {"on_each_member's_sign": {"agree": 2, "disagree": 0}, "on_each_pair's_order": {"agree": 0, "disagree": 0, "too_close_to_tell": 1}, "mean_difference": -0.19, "mean_absolute_difference_as_percent_of_the_mean_size": 6.4, "mean_absolute_difference_in_changes_between_members_as_percent_of_their_mean_size": null}, "HSE06 against r²SCAN": {"on_each_member's_sign": {"agree": 2, "disagree": 0}, "on_each_pair's_order": {"agree": 0, "disagree": 0, "too_close_to_tell": 1}, "mean_difference": 0.15, "mean_absolute_difference_as_percent_of_the_mean_size": 5.1, "mean_absolute_difference_in_changes_between_members_as_percent_of_their_mean_size": null}, "semicore r²SCAN against r²SCAN": {"on_each_member's_sign": {"agree": 2, "disagree": 0}, "on_each_pair's_order": {"agree": 0, "disagree": 0, "too_close_to_tell": 1}, "mean_difference": -0.005, "mean_absolute_difference_as_percent_of_the_mean_size": 0.2, "mean_absolute_difference_in_changes_between_members_as_percent_of_their_mean_size": null}}}, {"quantity": "the mean over a film of the mean size of ⁶⁷Zn's C_Q over a cell's atoms, in MHz", "methods_and_checks": ["Plane-wave PAW DFT in VASP 6.6.1, with the potentials In_d, Ga_d_GW, Zn, O and H, at 450 eV, in a periodic amorphous cell of about 72 metal atoms, made self-consistent at the one k-point (¼, ¼, ¼). Each run begins with a rough one in PBEsol, which in a charged cell gives a BRMIX warning, as it starts from neutral atoms. Every run is a single point at a structure that r²SCAN relaxed in our DFT code, in a cell that a learned potential had quenched. r²SCAN and LAK are meta-GGAs, and HSE06 is a screened hybrid. A quadrupole coupling, as NMR sees it, is C_Q = eQV_zz/h, where V_zz is the largest principal value in size of the electric field gradient at the nucleus, with the atoms at rest and no spin. η is that tensor's asymmetry, from 0 to 1, and near 1 the sign of C_Q means little. Q is 2.85783 for ²H, −25.58 for ¹⁷O, 772 for ¹¹⁵In, 107 for ⁷¹Ga and 122 for ⁶⁷Zn, in mb (Pyykkö, Mol. Phys. 116, 1328, 2018), the last good to 8%. The cores are frozen, so their polarisation is left out. Semicore r²SCAN frees the s and p shells under the metals' d shells, with their _sv_GW potentials at 520 eV. In, Ga and Zn count as bonded to O within 2.65, 2.35 and 2.5 Å, and to H within 2.45, 2.2 and 2.25, and H to O within 1.3. Against PySCF's r²SCAN with all electrons in 11 small molecules, the gradients at In, Ga and Zn were on average 10 to 12% too small with the usual potentials, and 2 to 4% with semicore ones, which free the next s and p shells. With either they were about 4% too small at O, and 3% too large at H. In four cells of amorphous InGaZnO₄, semicore potentials raised In's by 10%, Ga's by 9% and Zn's by 4%. No value here is corrected for that. In five defects' cells with the usual potentials, a cutoff of 600 eV or four k-points moved an element's in r²SCAN by under 1% on average. No larger cell was tried, and no second code has repeated a film. Against seven measured couplings of Zn, Ga and O in crystalline oxides and hydroxides, r²SCAN's median miss was 20%, which misses our bar of 15%, LAK's 20% and HSE06's 18%. r²SCAN's were 20 to 26% too small at three Ga, 43% at the one Zn, and up to 17% too large at three O. With semicore potentials, which we tried afterwards, its median miss was 18%. We found none at In or H, or in a film. The methods share their atoms, so they can agree on a difference that is only the sample's scatter."], "members": [{"member": "In:Ga:Zn = 5:1:3, cooled at 10 K/ps", "note": "Over 6 values, with a standard error of about 0.4.", "r²SCAN": 20.6, "LAK": 21.0, "HSE06": 21.1, "semicore r²SCAN": 21.4}, {"member": "In:Ga:Zn = 5:1:6, cooled at 10 K/ps", "note": "Over 7 values, with a standard error of about 0.2.", "r²SCAN": 20.7, "LAK": 21.1, "HSE06": 21.2, "semicore r²SCAN": 21.5}], "agreement": {"margin": 0.6, "all methods": {"on_each_member's_sign": {"agree": 2, "disagree": 0}, "on_each_pair's_order": {"agree": 0, "disagree": 0, "too_close_to_tell": 1}}, "LAK against r²SCAN": {"on_each_member's_sign": {"agree": 2, "disagree": 0}, "on_each_pair's_order": {"agree": 0, "disagree": 0, "too_close_to_tell": 1}, "mean_difference": 0.4, "mean_absolute_difference_as_percent_of_the_mean_size": 1.9, "mean_absolute_difference_in_changes_between_members_as_percent_of_their_mean_size": null}, "HSE06 against r²SCAN": {"on_each_member's_sign": {"agree": 2, "disagree": 0}, "on_each_pair's_order": {"agree": 0, "disagree": 0, "too_close_to_tell": 1}, "mean_difference": 0.5, "mean_absolute_difference_as_percent_of_the_mean_size": 2.4, "mean_absolute_difference_in_changes_between_members_as_percent_of_their_mean_size": null}, "semicore r²SCAN against r²SCAN": {"on_each_member's_sign": {"agree": 2, "disagree": 0}, "on_each_pair's_order": {"agree": 0, "disagree": 0, "too_close_to_tell": 1}, "mean_difference": 0.8, "mean_absolute_difference_as_percent_of_the_mean_size": 3.9, "mean_absolute_difference_in_changes_between_members_as_percent_of_their_mean_size": null}}}, {"quantity": "the mean over a film of the mean size of ⁷¹Ga's C_Q over a cell's atoms, in MHz", "methods_and_checks": ["Plane-wave PAW DFT in VASP 6.6.1, with the potentials In_d, Ga_d_GW, Zn, O and H, at 450 eV, in a periodic amorphous cell of about 72 metal atoms, made self-consistent at the one k-point (¼, ¼, ¼). Each run begins with a rough one in PBEsol, which in a charged cell gives a BRMIX warning, as it starts from neutral atoms. Every run is a single point at a structure that r²SCAN relaxed in our DFT code, in a cell that a learned potential had quenched. r²SCAN and LAK are meta-GGAs, and HSE06 is a screened hybrid. A quadrupole coupling, as NMR sees it, is C_Q = eQV_zz/h, where V_zz is the largest principal value in size of the electric field gradient at the nucleus, with the atoms at rest and no spin. η is that tensor's asymmetry, from 0 to 1, and near 1 the sign of C_Q means little. Q is 2.85783 for ²H, −25.58 for ¹⁷O, 772 for ¹¹⁵In, 107 for ⁷¹Ga and 122 for ⁶⁷Zn, in mb (Pyykkö, Mol. Phys. 116, 1328, 2018), the last good to 8%. The cores are frozen, so their polarisation is left out. Semicore r²SCAN frees the s and p shells under the metals' d shells, with their _sv_GW potentials at 520 eV. In, Ga and Zn count as bonded to O within 2.65, 2.35 and 2.5 Å, and to H within 2.45, 2.2 and 2.25, and H to O within 1.3. Against PySCF's r²SCAN with all electrons in 11 small molecules, the gradients at In, Ga and Zn were on average 10 to 12% too small with the usual potentials, and 2 to 4% with semicore ones, which free the next s and p shells. With either they were about 4% too small at O, and 3% too large at H. In four cells of amorphous InGaZnO₄, semicore potentials raised In's by 10%, Ga's by 9% and Zn's by 4%. No value here is corrected for that. In five defects' cells with the usual potentials, a cutoff of 600 eV or four k-points moved an element's in r²SCAN by under 1% on average. No larger cell was tried, and no second code has repeated a film. Against seven measured couplings of Zn, Ga and O in crystalline oxides and hydroxides, r²SCAN's median miss was 20%, which misses our bar of 15%, LAK's 20% and HSE06's 18%. r²SCAN's were 20 to 26% too small at three Ga, 43% at the one Zn, and up to 17% too large at three O. With semicore potentials, which we tried afterwards, its median miss was 18%. We found none at In or H, or in a film. The methods share their atoms, so they can agree on a difference that is only the sample's scatter."], "members": [{"member": "In:Ga:Zn = 5:1:3, cooled at 10 K/ps", "note": "Over 6 values, with a standard error of about 0.9.", "r²SCAN": 14.9, "LAK": 14.9, "HSE06": 15.5, "semicore r²SCAN": 16.2}, {"member": "In:Ga:Zn = 5:1:6, cooled at 10 K/ps", "note": "Over 7 values, with a standard error of about 0.8.", "r²SCAN": 16.4, "LAK": 16.5, "HSE06": 17.1, "semicore r²SCAN": 17.9}], "agreement": {"margin": 1.3, "all methods": {"on_each_member's_sign": {"agree": 2, "disagree": 0}, "on_each_pair's_order": {"agree": 1, "disagree": 0}}, "LAK against r²SCAN": {"on_each_member's_sign": {"agree": 2, "disagree": 0}, "on_each_pair's_order": {"agree": 1, "disagree": 0}, "mean_difference": 0.05, "mean_absolute_difference_as_percent_of_the_mean_size": 0.3, "mean_absolute_difference_in_changes_between_members_as_percent_of_their_mean_size": 6.7}, "HSE06 against r²SCAN": {"on_each_member's_sign": {"agree": 2, "disagree": 0}, "on_each_pair's_order": {"agree": 1, "disagree": 0}, "mean_difference": 0.65, "mean_absolute_difference_as_percent_of_the_mean_size": 4.2, "mean_absolute_difference_in_changes_between_members_as_percent_of_their_mean_size": 6.7}, "semicore r²SCAN against r²SCAN": {"on_each_member's_sign": {"agree": 2, "disagree": 0}, "on_each_pair's_order": {"agree": 1, "disagree": 0}, "mean_difference": 1.4, "mean_absolute_difference_as_percent_of_the_mean_size": 8.9, "mean_absolute_difference_in_changes_between_members_as_percent_of_their_mean_size": 13.3}}}]}